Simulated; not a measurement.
{"formula": "Pd2ZrAl", "space_group": "Fm-3m", "property": "orbital make-up of the electronic states", "method": {"name": "r²SCAN, with Löwdin's projections of the states", "program": "our DFT code", "known_error": "In our tests on 61 crystals, our DFT code and VASP agreed within 0.05 eV on a centre and 1 point on a share nine times in ten, but another choice of orbitals often changes a share by 10 to 60% of itself, and typically moves a centre by 0.1 eV, or by 0.3 for an early metal's d and 0.7 for a metal's p."}, "notes": ["Our DFT code projects the states on free atoms' orbitals, made orthogonal by Löwdin's method, and our own script averages over energy, so counts and shares are approximate.", "A shell's centre is the mean energy of the middle 80% of its filled states, over all its element's atoms, and its marks are the means around their 10% and 90% points. Its count includes its share of the bonds, so a formally empty shell has one too.", "Energies are from the Fermi level, and states are counted down to −12 eV, or −17 for Zr 4d and Al 3p. A shell may have gaps between its marks, so its centre is a mean and needn't be a level. Weight in a distant band can pull a mark far out, and the centre too.", "Densities of states are of both spins, and are converged to about 5%, except beside narrow peaks and in dips. Those at the Fermi level are averaged over about 0.1 eV, so beside a steep edge they take in its tail.", "The rest of the states lies in shells that aren't named, such as most elements' outer s, or in no orbital, as between the atoms. Most metals' empty p shells aren't projected on, so their neighbours' counts and shares take in part of that weight.", "The remaining notes are on the crystal's structure and ground state.", "A real form can lie above another if it is made at high pressure or temperature. DFT can also misrank two forms, as r²SCAN puts rutile above anatase, and hcp Co above bcc."], "caution": "The crystal's structure or ground state is in some doubt; see the notes after the results.", "structure": {"cell": {"a": 6.423}, "sites": [["Pd", "8c", 0.25, 0.25, 0.25], ["Zr", "4a", 0, 0, 0], ["Al", "4b", 0.5, 0.5, 0.5]], "relaxed_in": "r²SCAN", "starting_structure": "a calculated one from the Materials Project"}, "values": {"filled_shells": {"Pd 4d": {"electrons_per_atom": 9.2, "centre_eV": -3.8, "lower_mark_eV": -5.1, "upper_mark_eV": -2.2}, "Zr 4d": {"electrons_per_atom": 2.9, "centre_eV": -2.95, "lower_mark_eV": -5.7, "upper_mark_eV": -0.3}, "Al 3p": {"electrons_per_atom": 2.4, "centre_eV": -3.11, "lower_mark_eV": -5.5, "upper_mark_eV": -0.5}}, "states_at_the_fermi_level_per_eV_per_atom": 0.64, "mean_states_per_eV_per_atom_in_ranges_from_the_fermi_level": {"−1.5 to 0 eV": 0.55, "−0.3 to 0 eV": 0.57, "0 to 0.3 eV": 0.66, "0 to 1.5 eV": 0.44}, "shares_at_the_fermi_level_percent": {"Zr 4d": 43, "Pd 4d": 29, "Al 3p": 19, "the rest": 9}, "states_at_the_fermi_level_per_eV_per_atom_of_its_element": {"Pd 4d": 0.37, "Zr 4d": 1.1, "Al 3p": 0.5}}, "ground_state": {"method": "r²SCAN", "program": "our DFT code", "energy_above_hull_meV_per_atom": 27, "magnetic_order": "none"}, "notes_on_the_results": {"notes": ["Within 1.5 eV of the Fermi level the density of states, per eV and atom and averaged over about 0.1 eV, is highest (0.96) at −1.00 eV. It stays above half of that from −1.13 to +0.33 eV. Within 1.5 eV of the Fermi level it is lowest (0.16) at −1.35 eV.", "The remaining notes are on the crystal's structure and ground state.", "The crystal lies 27 meV per atom above another structure of this formula, one from OQMD in space group P6_3/mmc."]}, "run_times": {"this_property": ["Our DFT code, r²SCAN single point with density of states (4 atoms, 10×10×10 k-mesh, 18×18×18 k-mesh for the density of states): 9 s on 4 vCPUs (AMD EPYC)."]}}